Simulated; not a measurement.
{"material": "monolayer GaS on ZrSiSe", "family": "contacts to monolayer semiconductors", "design": {"channel": "GaS", "contact": "ZrSiSe", "face": null}, "system": "monolayer GaS on ZrSiSe", "channel": "GaS", "contact": "ZrSiSe", "contact_structure": "ZrSiS type", "contact_face": "(001)", "method": "One unstrained sheet on a slab of the contact, relaxed in r²SCAN+rVV10 by our DFT code, with 0.1 eV of Gaussian smearing, from a structure that the learned potential PET-MAD had chosen and relaxed. The free sheet's HSE06 band edges, with spin–orbit shifts from r²SCAN in VASP, are placed by the electrostatic potential at the sheet's innermost atoms. The values are the cells' weighted mean.", "check_against_measurements": {"summary": "Against published spectra of 18 monolayers on clean conductors (such as those of Bruix et al.), hole barriers were 0.20 eV off (root mean square, and 0.64 at worst), and the change from one channel to another 0.13 eV off, while three monolayer transistors' electron barriers (Xing et al. and Liu et al.) were 0.16 to 0.63 eV under the calculated ones. The change from one contact to another is much less sure: in those spectra it was 0.23 eV off, no better than predicting no change (0.20), and in devices, mostly of thicker flakes that were calculated as one sheet, it was 0.34 eV off against 0.42, a gain that rests on one laboratory's series, with only 5 of 14 large calculated changes measured at half their size or more. One more measured contact gave no result, as its relaxation didn't settle. A later comparison, with one spectrum each of MoSSe, WSSe, PtTe₂, phosphorene, arsenene and PbI₂ (such as that of Sakano et al.), was worse: their hole barriers were 0.38 eV off (0.73 for phosphorene), and a change of channel 0.41 eV, against 0.73 for predicting none. Beyond those, only the dichalcogenides of Mo and W, PtSe₂, InSe and GaSe were compared. The other properties, the metallic compounds and most of the other contacts weren't.", "properties": {"electron barrier": {"bar": "missed, with an error of 0.23 eV in a change of contact in spectra, against 0.20 for predicting no change, though it met the bar in devices and, over all the spectra, for a change of channel", "least_change_taken_as_resolved": "0.45 eV"}, "hole barrier": {"bar": "missed, with an error of 0.23 eV in a change of contact in spectra, against 0.20 for predicting no change, though it met the bar in devices and, over all the spectra, for a change of channel", "least_change_taken_as_resolved": "0.45 eV"}}, "failed": {"a barrier's change between two contacts, against spectra": "an error in a change of 0.23 eV, against a bar of 0.40 and 0.20 for predicting no change, though it beat that against devices"}}, "limits": "This is an ideal, clean and static contact to an undoped sheet, unlike a metal that is evaporated straight onto one. The free sheet's edges are moved rigidly, which leaves out the contact's screening of the gap and the mixing of their states. Barriers read from transistors can be far lower. Only pure Fe, Co and Ni have spin, and no charge density wave is looked for, though a contact's free top layer can relax into one. The sheet can shift one thin slab's work function by up to about 0.3 eV.", "definitions": "The electron barrier is the sheet's conduction edge less the Fermi level, and the hole barrier the Fermi level less its valence edge. The spacing is between the two facing planes of atoms. The work of separation parts the two without letting either relax.", "free_sheet": {"structure": "GaSe type", "lattice_A": [3.576, 3.576], "ionisation_energy_eV": 6.808, "electron_affinity_eV": 3.534}, "values": {"electron_barrier_eV": 1.345, "hole_barrier_eV": 1.93, "work_function_of_slab_underside_eV": 4.891, "vacuum_level_change_on_adding_sheet_eV": -0.009, "rigid_work_of_separation_J_per_m2": 0.244, "spacing_between_outer_planes_A": 3.43}, "cells": [{"contact_thickness": "2 layers", "contact_strains": [0.0285, -0.0103], "area_A2": 66.44, "weight": 0.629, "values": {"electron_barrier_eV": 1.352, "hole_barrier_eV": 1.922, "work_function_of_slab_underside_eV": 4.901, "vacuum_level_change_on_adding_sheet_eV": -0.012, "rigid_work_of_separation_J_per_m2": 0.241, "spacing_between_outer_planes_A": 3.432}, "largest_force_eV_per_A": 0.002, "structure_from_learned_potential": {"cell_A": [[3.576, 0.0, 0.0], [0.0, 18.581, 0.0], [0.0, 0.0, 37.088]], "symbols": ["Ga", "Ga", "S", "S", "Ga", "Ga", "S", "S", "Ga", "Ga", "S", "S", "Ga", "Ga", "S", "S", "Ga", "Ga", "S", "S", "Ga", "Ga", "S", "S", "Se", "Se", "Se", "Se", "Se", "Zr", "Zr", "Zr", "Zr", "Zr", "Si", "Si", "Si", "Si", "Si", "Si", "Si", "Si", "Si", "Si", "Zr", "Zr", "Zr", "Zr", "Zr", "Se", "Se", "Se", "Se", "Se", "Se", "Se", "Se", "Se", "Se", "Zr", "Zr", "Zr", "Zr", "Zr", "Si", "Si", "Si", "Si", "Si", "Si", "Si", "Si", "Si", "Si", "Zr", "Zr", "Zr", "Zr", "Zr", "Se", "Se", "Se", "Se", "Se"], "positions_A": [[2.619, 3.275, 28.884], [2.618, 3.274, 26.432], [2.612, 5.333, 29.975], [2.602, 5.35, 25.353], [4.4, 6.366, 28.899], [4.393, 6.379, 26.448], [4.408, 8.413, 30.023], [4.411, 8.472, 25.417], [2.621, 9.464, 28.965], [2.62, 9.481, 26.519], [2.61, 11.515, 30.084], [2.598, 11.559, 25.477], [4.398, 12.56, 29.016], [4.39, 12.566, 26.572], [4.408, 14.634, 30.088], [4.413, 14.62, 25.49], [2.622, 15.662, 29.0], [2.622, 15.657, 26.556], [2.612, 17.748, 30.038], [2.602, 17.693, 25.426], [4.4, 18.759, 28.932], [4.393, 18.748, 26.483], [4.406, 20.838, 29.979], [4.408, 20.799, 25.366], [-0.013, 14.867, 21.966], [0.012, 11.142, 21.974], [-0.005, 7.424, 21.971], [-0.001, 3.716, 21.972], [0.008, 0.006, 21.971], [1.789, 13.005, 20.867], [1.792, 9.288, 20.868], [1.787, 5.573, 20.866], [1.792, 1.859, 20.866], [1.787, 16.724, 20.866], [-0.001, 13.006, 18.717], [0.0, 9.29, 18.717], [-0.002, 5.574, 18.715], [0.0, 1.858, 18.716], [-0.002, 16.723, 18.716], [1.785, 14.864, 18.731], [1.788, 11.148, 18.732], [1.786, 7.432, 18.731], [1.787, 3.716, 18.73], [1.787, 0.0, 18.731], [0.0, 14.865, 16.569], [0.0, 11.149, 16.569], [0.0, 7.432, 16.569], [0.0, 3.716, 16.569], [0.0, 0.0, 16.569], [1.788, 13.007, 15.557], [1.788, 9.29, 15.557], [1.788, 5.574, 15.557], [1.788, 1.858, 15.557], [1.788, 16.723, 15.557], [0.0, 14.865, 13.436], [0.0, 11.149, 13.436], [0.0, 7.432, 13.436], [0.0, 3.716, 13.436], [0.0, 0.0, 13.436], [1.788, 13.007, 12.424], [1.788, 9.29, 12.424], [1.788, 5.574, 12.424], [1.788, 1.858, 12.424], [1.788, 16.723, 12.424], [0.0, 13.007, 10.265], [0.0, 9.29, 10.265], [0.0, 5.574, 10.265], [0.0, 1.858, 10.265], [0.0, 16.723, 10.265], [1.788, 14.865, 10.265], [1.788, 11.149, 10.265], [1.788, 7.432, 10.265], [1.788, 3.716, 10.265], [1.788, 0.0, 10.265], [0.0, 14.865, 8.117], [0.0, 11.149, 8.117], [0.0, 7.432, 8.117], [0.0, 3.716, 8.117], [0.0, 0.0, 8.117], [1.788, 13.007, 7.0], [1.788, 9.29, 7.0], [1.788, 5.574, 7.0], [1.788, 1.858, 7.0], [1.788, 16.723, 7.0]]}, "structure_after_dft": {"cell_A": [[3.576, 0.0, 0.0], [0.0, 18.581, 0.0], [0.0, 0.0, 37.088]], "symbols": ["Ga", "Ga", "S", "S", "Ga", "Ga", "S", "S", "Ga", "Ga", "S", "S", "Ga", "Ga", "S", "S", "Ga", "Ga", "S", "S", "Ga", "Ga", "S", "S", "Se", "Se", "Se", "Se", "Se", "Zr", "Zr", "Zr", "Zr", "Zr", "Si", "Si", "Si", "Si", "Si", "Si", "Si", "Si", "Si", "Si", "Zr", "Zr", "Zr", "Zr", "Zr", "Se", "Se", "Se", "Se", "Se", "Se", "Se", "Se", "Se", "Se", "Zr", "Zr", "Zr", "Zr", "Zr", "Si", "Si", "Si", "Si", "Si", "Si", "Si", "Si", "Si", "Si", "Zr", "Zr", "Zr", "Zr", "Zr", "Se", "Se", "Se", "Se", "Se"], "positions_A": [[2.618, 3.278, 28.802], [2.62, 3.273, 26.36], [2.61, 5.334, 29.888], [2.603, 5.352, 25.295], [4.397, 6.373, 28.823], [4.394, 6.383, 26.382], [4.406, 8.41, 29.952], [4.414, 8.479, 25.368], [2.619, 9.468, 28.906], [2.622, 9.484, 26.471], [2.608, 11.514, 30.024], [2.6, 11.562, 25.439], [4.396, 12.563, 28.966], [4.392, 12.566, 26.533], [4.406, 14.637, 30.029], [4.415, 14.618, 25.451], [2.619, 15.664, 28.945], [2.623, 15.652, 26.512], [2.61, 17.755, 29.966], [2.603, 17.684, 25.379], [4.397, 18.761, 28.862], [4.394, 18.743, 26.424], [4.405, 20.844, 29.892], [4.411, 20.792, 25.306], [-0.014, 14.869, 21.936], [0.013, 11.143, 21.941], [-0.008, 7.424, 21.943], [-0.001, 3.718, 21.945], [0.01, 0.009, 21.943], [1.787, 13.006, 20.838], [1.79, 9.287, 20.839], [1.784, 5.573, 20.84], [1.791, 1.861, 20.84], [1.786, 16.727, 20.838], [-0.0, 13.006, 18.696], [0.001, 9.289, 18.697], [-0.001, 5.574, 18.696], [0.001, 1.859, 18.696], [-0.001, 16.724, 18.696], [1.787, 14.866, 18.714], [1.789, 11.147, 18.714], [1.787, 7.431, 18.714], [1.788, 3.716, 18.714], [1.789, 0.002, 18.714], [0.0, 14.865, 16.551], [0.0, 11.149, 16.551], [0.0, 7.432, 16.551], [0.0, 3.716, 16.551], [0.0, 0.0, 16.551], [1.788, 13.007, 15.554], [1.788, 9.29, 15.554], [1.788, 5.574, 15.554], [1.788, 1.858, 15.554], [1.788, 16.723, 15.554], [0.0, 14.865, 13.486], [0.0, 11.149, 13.486], [0.0, 7.432, 13.486], [0.0, 3.716, 13.486], [0.0, 0.0, 13.486], [1.788, 13.007, 12.489], [1.788, 9.29, 12.489], [1.788, 5.574, 12.489], [1.788, 1.858, 12.489], [1.788, 16.723, 12.489], [0.0, 13.007, 10.334], [0.0, 9.29, 10.334], [0.0, 5.574, 10.334], [0.0, 1.858, 10.334], [0.0, 16.723, 10.334], [1.788, 14.865, 10.334], [1.788, 11.149, 10.334], [1.788, 7.432, 10.334], [1.788, 3.716, 10.334], [1.788, 0.0, 10.334], [0.0, 14.865, 8.198], [0.0, 11.149, 8.198], [0.0, 7.432, 8.198], [0.0, 3.716, 8.198], [0.0, 0.0, 8.198], [1.788, 13.007, 7.092], [1.788, 9.29, 7.092], [1.788, 5.574, 7.092], [1.788, 1.858, 7.092], [1.788, 16.723, 7.092]]}}, {"contact_thickness": "2 layers", "contact_strains": [-0.0103, -0.0205], "area_A2": 88.59, "weight": 0.371, "values": {"electron_barrier_eV": 1.332, "hole_barrier_eV": 1.943, "work_function_of_slab_underside_eV": 4.874, "vacuum_level_change_on_adding_sheet_eV": -0.005, "rigid_work_of_separation_J_per_m2": 0.248, "spacing_between_outer_planes_A": 3.427}, "largest_force_eV_per_A": 0.005, "structure_from_learned_potential": {"cell_A": [[3.576, 0.0, 0.0], [0.0, 24.775, 0.0], [0.0, 0.0, 37.602]], "symbols": ["Ga", "Ga", "S", "S", "Ga", "Ga", "S", "S", "Ga", "Ga", "S", "S", "Ga", "Ga", "S", "S", "Ga", "Ga", "S", "S", "Ga", "Ga", "S", "S", "Ga", "Ga", "S", "S", "Ga", "Ga", "S", "S", "Se", "Se", "Se", "Se", "Se", "Se", "Se", "Zr", "Zr", "Zr", "Zr", "Zr", "Zr", "Zr", "Si", "Si", "Si", "Si", "Si", "Si", "Si", "Si", "Si", "Si", "Si", "Si", "Si", "Si", "Zr", "Zr", "Zr", "Zr", "Zr", "Zr", "Zr", "Se", "Se", "Se", "Se", "Se", "Se", "Se", "Se", "Se", "Se", "Se", "Se", "Se", "Se", "Zr", "Zr", "Zr", "Zr", "Zr", "Zr", "Zr", "Si", "Si", "Si", "Si", "Si", "Si", "Si", "Si", "Si", "Si", "Si", "Si", "Si", "Si", "Zr", "Zr", "Zr", "Zr", "Zr", "Zr", "Zr", "Se", "Se", "Se", "Se", "Se", "Se", "Se"], "positions_A": [[2.422, 16.042, 29.479], [2.42, 16.064, 27.033], [2.415, 18.094, 30.59], [2.407, 18.135, 25.975], [4.203, 19.134, 29.517], [4.198, 19.142, 27.072], [4.211, 21.201, 30.602], [4.215, 21.204, 26.002], [2.424, 22.233, 29.521], [2.425, 22.232, 27.076], [2.416, 24.31, 30.581], [2.409, 24.275, 25.968], [4.204, 25.328, 29.484], [4.199, 25.313, 27.038], [4.208, 27.414, 30.526], [4.209, 27.358, 25.926], [2.42, 28.431, 29.428], [2.419, 28.417, 26.98], [2.414, 30.508, 30.483], [2.406, 30.467, 25.861], [4.202, 31.524, 29.386], [4.196, 31.518, 26.934], [4.207, 33.592, 30.461], [4.208, 33.592, 25.856], [2.42, 34.626, 29.383], [2.418, 34.636, 26.933], [2.414, 36.678, 30.489], [2.404, 36.716, 25.865], [4.202, 37.717, 29.417], [4.195, 37.735, 26.966], [4.208, 39.765, 30.537], [4.21, 39.827, 25.938], [-0.011, 21.236, 22.447], [0.006, 17.691, 22.464], [-0.005, 14.148, 22.453], [0.002, 10.613, 22.462], [0.002, 7.079, 22.461], [-0.006, 3.546, 22.452], [0.006, 0.005, 22.46], [1.787, 19.463, 21.3], [1.79, 15.925, 21.301], [1.787, 12.383, 21.3], [1.791, 8.848, 21.3], [1.787, 5.312, 21.299], [1.789, 1.772, 21.3], [1.787, 23.008, 21.299], [-0.002, 19.465, 19.145], [-0.001, 15.926, 19.145], [-0.002, 12.386, 19.144], [-0.001, 8.848, 19.145], [-0.002, 5.309, 19.144], [-0.001, 1.769, 19.145], [-0.002, 23.005, 19.145], [1.785, 21.235, 19.141], [1.787, 17.695, 19.142], [1.786, 14.156, 19.141], [1.787, 10.616, 19.14], [1.787, 7.078, 19.14], [1.786, 3.539, 19.14], [1.787, 0.0, 19.141], [0.0, 21.236, 16.976], [0.0, 17.696, 16.976], [0.0, 14.157, 16.976], [0.0, 10.618, 16.976], [0.0, 7.078, 16.976], [0.0, 3.539, 16.976], [0.0, 0.0, 16.976], [1.788, 19.466, 15.894], [1.788, 15.927, 15.894], [1.788, 12.387, 15.894], [1.788, 8.848, 15.894], [1.788, 5.309, 15.894], [1.788, 1.77, 15.894], [1.788, 23.005, 15.894], [0.0, 21.236, 13.58], [0.0, 17.696, 13.58], [0.0, 14.157, 13.58], [0.0, 10.618, 13.58], [0.0, 7.078, 13.58], [0.0, 3.539, 13.58], [0.0, 0.0, 13.58], [1.788, 19.466, 12.497], [1.788, 15.927, 12.497], [1.788, 12.387, 12.497], [1.788, 8.848, 12.497], [1.788, 5.309, 12.497], [1.788, 1.77, 12.497], [1.788, 23.005, 12.497], [0.0, 19.466, 10.327], [0.0, 15.927, 10.327], [0.0, 12.387, 10.327], [0.0, 8.848, 10.327], [0.0, 5.309, 10.327], [0.0, 1.77, 10.327], [0.0, 23.005, 10.327], [1.788, 21.236, 10.327], [1.788, 17.696, 10.327], [1.788, 14.157, 10.327], [1.788, 10.618, 10.327], [1.788, 7.078, 10.327], [1.788, 3.539, 10.327], [1.788, 0.0, 10.327], [0.0, 21.236, 8.168], [0.0, 17.696, 8.168], [0.0, 14.157, 8.168], [0.0, 10.618, 8.168], [0.0, 7.078, 8.168], [0.0, 3.539, 8.168], [0.0, 0.0, 8.168], [1.788, 19.466, 7.0], [1.788, 15.927, 7.0], [1.788, 12.387, 7.0], [1.788, 8.848, 7.0], [1.788, 5.309, 7.0], [1.788, 1.77, 7.0], [1.788, 23.005, 7.0]]}, "structure_after_dft": {"cell_A": [[3.576, 0.0, 0.0], [0.0, 24.775, 0.0], [0.0, 0.0, 37.602]], "symbols": ["Ga", "Ga", "S", "S", "Ga", "Ga", "S", "S", "Ga", "Ga", "S", "S", "Ga", "Ga", "S", "S", "Ga", "Ga", "S", "S", "Ga", "Ga", "S", "S", "Ga", "Ga", "S", "S", "Ga", "Ga", "S", "S", "Se", "Se", "Se", "Se", "Se", "Se", "Se", "Zr", "Zr", "Zr", "Zr", "Zr", "Zr", "Zr", "Si", "Si", "Si", "Si", "Si", "Si", "Si", "Si", "Si", "Si", "Si", "Si", "Si", "Si", "Zr", "Zr", "Zr", "Zr", "Zr", "Zr", "Zr", "Se", "Se", "Se", "Se", "Se", "Se", "Se", "Se", "Se", "Se", "Se", "Se", "Se", "Se", "Zr", "Zr", "Zr", "Zr", "Zr", "Zr", "Zr", "Si", "Si", "Si", "Si", "Si", "Si", "Si", "Si", "Si", "Si", "Si", "Si", "Si", "Si", "Zr", "Zr", "Zr", "Zr", "Zr", "Zr", "Zr", "Se", "Se", "Se", "Se", "Se", "Se", "Se"], "positions_A": [[2.425, 16.042, 29.423], [2.429, 16.074, 26.989], [2.418, 18.081, 30.552], [2.411, 18.153, 25.957], [4.205, 19.134, 29.496], [4.202, 19.147, 27.062], [4.214, 21.202, 30.577], [4.22, 21.208, 26.003], [2.426, 22.241, 29.505], [2.43, 22.232, 27.073], [2.418, 24.328, 30.539], [2.412, 24.26, 25.944], [4.205, 25.336, 29.436], [4.202, 25.304, 27.0], [4.212, 27.436, 30.438], [4.218, 27.334, 25.864], [2.424, 28.439, 29.333], [2.427, 28.407, 26.896], [2.416, 30.525, 30.355], [2.41, 30.448, 25.76], [4.203, 31.529, 29.254], [4.201, 31.512, 26.813], [4.211, 33.595, 30.319], [4.217, 33.59, 25.744], [2.423, 34.629, 29.25], [2.426, 34.64, 26.811], [2.415, 36.667, 30.369], [2.409, 36.733, 25.773], [4.203, 37.717, 29.316], [4.2, 37.745, 26.876], [4.213, 39.748, 30.458], [4.22, 39.85, 25.884], [-0.009, 21.236, 22.432], [0.008, 17.689, 22.446], [-0.007, 14.147, 22.436], [0.002, 10.614, 22.442], [0.002, 7.081, 22.44], [-0.007, 3.549, 22.434], [0.009, 0.008, 22.445], [1.787, 19.463, 21.29], [1.789, 15.923, 21.29], [1.785, 12.383, 21.288], [1.791, 8.848, 21.289], [1.785, 5.313, 21.288], [1.789, 1.774, 21.289], [1.788, 23.009, 21.29], [-0.0, 19.465, 19.136], [0.0, 15.925, 19.136], [-0.001, 12.386, 19.135], [0.001, 8.848, 19.135], [-0.001, 5.31, 19.134], [0.0, 1.771, 19.136], [-0.0, 23.006, 19.136], [1.787, 21.236, 19.13], [1.788, 17.694, 19.13], [1.788, 14.155, 19.129], [1.788, 10.616, 19.128], [1.788, 7.08, 19.128], [1.788, 3.541, 19.129], [1.788, 0.002, 19.13], [0.0, 21.236, 16.964], [0.0, 17.696, 16.964], [0.0, 14.157, 16.964], [0.0, 10.618, 16.964], [0.0, 7.078, 16.964], [0.0, 3.539, 16.964], [0.0, 0.0, 16.964], [1.788, 19.466, 15.894], [1.788, 15.927, 15.894], [1.788, 12.387, 15.894], [1.788, 8.848, 15.894], [1.788, 5.309, 15.894], [1.788, 1.77, 15.894], [1.788, 23.005, 15.894], [0.0, 21.236, 13.623], [0.0, 17.696, 13.623], [0.0, 14.157, 13.623], [0.0, 10.618, 13.623], [0.0, 7.078, 13.623], [0.0, 3.539, 13.623], [0.0, 0.0, 13.623], [1.788, 19.466, 12.553], [1.788, 15.927, 12.553], [1.788, 12.387, 12.553], [1.788, 8.848, 12.553], [1.788, 5.309, 12.553], [1.788, 1.77, 12.553], [1.788, 23.005, 12.553], [0.0, 19.466, 10.385], [0.0, 15.927, 10.385], [0.0, 12.387, 10.385], [0.0, 8.848, 10.385], [0.0, 5.309, 10.385], [0.0, 1.77, 10.385], [0.0, 23.005, 10.385], [1.788, 21.236, 10.385], [1.788, 17.696, 10.385], [1.788, 14.157, 10.385], [1.788, 10.618, 10.385], [1.788, 7.078, 10.385], [1.788, 3.539, 10.385], [1.788, 0.0, 10.385], [0.0, 21.236, 8.228], [0.0, 17.696, 8.228], [0.0, 14.157, 8.228], [0.0, 10.618, 8.228], [0.0, 7.078, 8.228], [0.0, 3.539, 8.228], [0.0, 0.0, 8.228], [1.788, 19.466, 7.075], [1.788, 15.927, 7.075], [1.788, 12.387, 7.075], [1.788, 8.848, 7.075], [1.788, 5.309, 7.075], [1.788, 1.77, 7.075], [1.788, 23.005, 7.075]]}}], "run_times": ["starting structure from the learned potential PET-MAD, 2 runs (84 to 116 atoms): 35 to 78 s each on 16 vCPUs (AMD EPYC).", "r²SCAN+rVV10 relaxation in our DFT code (84 atoms): 1,965 s on 16 vCPUs (Intel Xeon).", "r²SCAN+rVV10 single point in our DFT code, 2 runs (84 to 116 atoms): 116 to 176 s each on 60 vCPUs (AMD EPYC).", "r²SCAN+rVV10 single points on the whole and its two parts in our DFT code (84 atoms): 497 s on 16 vCPUs (Intel Xeon).", "r²SCAN+rVV10 relaxation in our DFT code (116 atoms): 514 s on 60 vCPUs (AMD EPYC).", "r²SCAN+rVV10 single points on the whole and its two parts in our DFT code (116 atoms): 197 s on 60 vCPUs (AMD EPYC)."]}